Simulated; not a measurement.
{"subject": "Segregation of Al in place of Si to the (101) twin boundary of TiSi2 (C54)", "series": ["Guests in place of Si at the (101) twin boundary of TiSi2 (C54), in which the guest changes", "Al in place of Si at the grain boundaries of TiSi2 (C54), in which the boundary changes"], "method": "Plane-wave PAW r²SCAN, at a cutoff of 360 eV, with no spin–orbit coupling, zero-point energy or entropy. The periodic cell has 168 sites and one guest for every 0.80 nm² of the boundary, 9.6 Å from its images. Its size is fixed, and its second boundary, whose atoms are held, is 14.5 Å away. The learned potential PET-MAD proposed forms at the boundary from 36 starts. r²SCAN relaxed 4 of those forms, mostly the likeliest to be lowest. The perfect crystal, in a cell of 96 sites, was searched likewise. Throughout, the perfect crystal included, the guest replaces one Si atom. It may prefer another sort of site, which isn't compared here. A guest beside a vacancy wasn't tried, and a large one may lie lower there. Relaxations ran to 0.015 eV/Å, looser than the program's default, on 6 k-points with a Gaussian smearing of 0.25 eV. Each energy is a single point on 24 k-points, at a smearing of 0.15 eV, with a search for lower electronic states, extrapolated to no smearing. In those the program solves a few k-points and interpolates to the rest, which isn't its default, and the search's trials take a coarser mesh. The other cells' meshes are about as dense. The other methods are such single points on r²SCAN's lowest structures, scaled to their own volume of TiSi2: PBEsol (330 eV, lengths × 0.996) and RPBE (330 eV, lengths × 1.0114). Neighbours are an element's atoms up to 1.25 times as far as its nearest. A segregation energy is a form's energy less that of the guest's lowest form in the perfect crystal, so a negative one means that the boundary binds it. Whether the guest would dissolve or precipitate isn't tested.", "known_errors": "In our tests on 6 cases in conducting compounds, twice the area moved the lowest segregation energy by 0.03 eV on average (3% of the mean size, and at most 0.05 eV), and the change in the work of separation by 0.02 eV on average (2% of the mean size, and at most 0.03 eV). Harder searches on other potentials found a form over 0.05 eV lower, in the bulk or at the boundary, in 1 of 20 random cases, and on the faces in 1 of 20. The wider cells were of NiAl, RuAl and TiN, the searches were in those, ZrN and TaN, and neither had a silicide or an antisite.", "lab_check": "Too few measurements could be compared to pass or fail our segregation energies in conducting compounds. Against the only one, a loosely measured free energy in NiAl, r²SCAN bound the guest too strongly, by 438% of the measured size.", "clean_boundary": {"method": "r²SCAN", "crystal": "C54", "disorientation_deg": 58.59, "energy_J_m2": 0.306, "excess_volume_A": -0.12, "work_of_separation_J_m2": 3.55, "roomiest_hole_radius_A": 1.76, "roomiest_hole_radius_in_the_bulk_A": 1.74, "repeat_in_coincidence_cells": 1, "found_by": "A search of 928 trials on interatomic potentials, ranked by the learned PET-MAD, varied the grains' slide, the boundary's number of atoms and its repeat, at the crystal's composition. r²SCAN relaxed the lowest candidates, and this is the lowest of those that ended soundly, or the simplest that ties with it."}, "in_the_perfect_crystal": [{"form": "in place of Si", "r²SCAN": {"site_without_the_guest": {"neighbours": "5 Si at a mean 2.66 Å and 5 Ti at a mean 2.67 Å", "Voronoi_volume_A3": 13.9}, "guest_to_neighbours_A": {"Si": [2.55, 2.55, 2.71, 2.73, 2.74, 3.14, 3.14, 3.16, 3.17], "Ti": [2.6, 2.61, 2.79, 2.79, 2.81]}, "guest_Voronoi_volume_A3": 14.2, "largest_move_of_the_host_A": 0.07, "guest_Bader_charge_e": 0.98}}], "at_the_boundary": [{"form": "in place of Si, on the plane", "such_places_per_nm2": 4.98, "r²SCAN": {"site_without_the_guest": {"neighbours": "5 Ti at a mean 2.61 Å and 6 Si at a mean 2.72 Å", "Voronoi_volume_A3": 13.6}, "guest_to_neighbours_A": {"Si": [2.57, 2.6, 2.6, 2.63, 2.88, 3.0], "Ti": [2.62, 2.62, 2.66, 2.66, 2.76]}, "guest_Voronoi_volume_A3": 14.0, "largest_move_of_the_host_A": 0.07, "guest_Bader_charge_e": 1.09, "segregation_energy_eV": -0.29}}, {"form": "in place of Si, 2.0 Å from the plane", "such_places_per_nm2": 9.95, "r²SCAN": {"site_without_the_guest": {"neighbours": "5 Si at a mean 2.62 Å and 5 Ti at a mean 2.67 Å", "Voronoi_volume_A3": 13.7}, "guest_to_neighbours_A": {"Si": [2.54, 2.54, 2.62, 2.68, 2.72, 3.12, 3.14, 3.17], "Ti": [2.61, 2.61, 2.76, 2.78, 2.83]}, "guest_Voronoi_volume_A3": 14.0, "largest_move_of_the_host_A": 0.07, "guest_Bader_charge_e": 1.17, "segregation_energy_eV": -0.19}}, {"form": "in place of Si, 2.1 Å from the plane", "such_places_per_nm2": 9.95, "r²SCAN": {"site_without_the_guest": {"neighbours": "6 Si at a mean 2.71 Å and 5 Ti at a mean 2.66 Å", "Voronoi_volume_A3": 13.7}, "guest_to_neighbours_A": {"Si": [2.54, 2.54, 2.69, 2.69, 2.72, 3.09, 3.14, 3.15, 3.15], "Ti": [2.59, 2.59, 2.76, 2.77, 2.83]}, "guest_Voronoi_volume_A3": 14.0, "largest_move_of_the_host_A": 0.07, "guest_Bader_charge_e": 1.1, "segregation_energy_eV": -0.08}}, {"form": "in place of Si, on the plane", "such_places_per_nm2": 4.98, "r²SCAN": {"site_without_the_guest": {"neighbours": "8 Si at a mean 2.82 Å and 5 Ti at a mean 2.63 Å", "Voronoi_volume_A3": 13.6}, "guest_to_neighbours_A": {"Si": [2.53, 2.53, 2.7, 2.7, 2.86, 3.01, 3.08, 3.08], "Ti": [2.57, 2.58, 2.71, 2.76, 2.77]}, "guest_Voronoi_volume_A3": 13.9, "largest_move_of_the_host_A": 0.06, "guest_Bader_charge_e": 1.01, "segregation_energy_eV": -0.04}}], "lowest_form": {"segregation_energy_eV": {"r²SCAN": -0.29, "PBEsol": -0.26, "RPBE": -0.24}, "agreement": "The methods agree on the sign. In r²SCAN, PBEsol and RPBE the boundary binds the guest. They span 0.05 eV, or 17% of the largest."}, "cohesion": {"method": "The cell is parted at the weakest cut that was found for the clean boundary (others may be as weak) by 13 Å of vacuum, with a dipole correction, and relaxed. The change in the work of separation is the guest's energy on the faces less that in its lowest form at the boundary (Rice and Wang's measure), so a positive one strengthens it and a negative one embrittles it. This is ideal brittle parting, with no plasticity, and it matters only as far as the guest gathers there. r²SCAN relaxed 3 of the potential's forms on the faces.", "lab_check": "Too few measurements could be compared to pass or fail our changes to cohesion in conducting compounds. r²SCAN had the right sign for 0 of 2 guests that mechanical tests find to strengthen NiAl's boundaries, or for 2 of 2 with the guest left where the cut finds it. No other compound was checked.", "doubts": ["Some of these results are doubtful; see the notes after them."], "with_the_guest_in_its_lowest_form_on_or_just_under_either_face": {"form": "in place of Si, 0.1 Å beyond the outermost plane of a face that ends in Si and Ti", "r²SCAN": {"site_without_the_guest": {"neighbours": "4 Si at a mean 2.68 Å and 3 Ti at a mean 2.62 Å"}, "guest_to_neighbours_A": {"Si": [2.61, 2.72, 2.79, 2.84, 3.05], "Ti": [2.74, 2.75, 2.78]}, "largest_move_of_the_host_A": 0.55, "guest_Bader_charge_e": 0.64, "change_in_work_function_eV": -0.12, "segregation_energy_eV": -0.47}, "change_in_work_of_separation_eV_per_guest": {"r²SCAN": -0.19, "PBEsol": -0.41, "RPBE": -0.21}, "at_this_coverage": {"r²SCAN": {"J_m2": -0.04, "percent_of_the_clean_work": -1.1}}, "agreement": "The methods agree on the sign. In r²SCAN, PBEsol and RPBE it lowers the work of separation of the boundary. They span 0.22 eV, or 54% of the largest."}, "with_the_guest_left_where_that_cut_finds_it": "the same form", "notes_on_the_results": {"doubts": ["The host's moves on the faces count from a stored cell, which moves by up to 0.6 Å with no guest.", "In r²SCAN, on the faces, the cell without the guest is magnetic, which may be an artefact."]}}, "structure": {"about": "The lowest form at the boundary, relaxed in r²SCAN, in Å, from the guest outwards. The boundary is normal to z.", "cell": [[8.228, 4.885, 0.0], [-8.228, 4.885, 0.0], [0.0, 0.0, 28.94]], "atoms": "Al 0.00 0.00 0.00; Si 0.86 2.42 0.00; Si -1.35 0.89 2.03; Si -1.35 0.89 -2.03; Ti -0.63 -1.56 2.01; Ti -0.63 -1.56 -2.01; Si 0.78 -2.51 0.00; Ti 1.45 0.94 -2.02; Ti 1.45 0.94 2.02; Ti -2.75 -0.27 0.00; Si 2.86 -0.25 0.00; Si -2.08 2.17 0.00; Si 2.13 -1.51 2.02; Si 2.13 -1.51 -2.02; Si -2.05 -2.69 0.00; Ti -0.61 3.35 -1.98; Ti -0.62 3.35 1.98; Ti 3.52 2.19 0.00; Si 0.70 -0.35 4.11; Si 0.70 -0.35 -4.11; Si -3.41 -1.54 2.08; Si -3.41 -1.54 -2.08; Ti 3.51 -2.70 0.00; Si 2.18 3.37 2.05; Si 2.18 3.37 -2.05; Si -1.95 -0.38 4.13; Si -1.95 -0.38 -4.13; Si -4.01 0.90 -2.07; Si -4.01 0.90 2.07; Si 0.11 2.09 4.10; Si 0.11 2.09 -4.10; Ti 1.42 -3.97 1.99; Ti 1.42 -3.97 -1.99; Si -1.36 -3.98 2.04; Si -1.36 -3.98 -2.04; Si 4.23 0.90 2.07; Si 4.23 0.90 -2.07; Si 0.01 4.82 0.00; Si 0.11 -2.80 4.11; Si 0.11 -2.80 -4.11; Ti -2.68 2.07 -4.13; Ti -2.68 2.07 4.13; Si -5.38 -0.26 0.00; Si 2.77 2.07 -4.13; Si 2.77 2.07 4.13; Ti 3.49 -0.37 4.13; Ti 3.49 -0.37 -4.13; Si 4.81 -1.54 -2.07; Si 4.81 -1.54 2.07; Ti 5.53 -0.27 0.00; Ti -2.68 -2.82 4.14; Ti -2.68 -2.82 -4.14; Si 2.77 -2.81 4.13; Si 2.77 -2.81 -4.13; Ti -0.62 0.81 6.18; Ti -0.62 0.81 -6.18; Ti -4.73 -0.37 4.14; Ti -4.73 -0.37 -4.14; Ti 1.44 -1.64 6.18; Ti 1.44 -1.64 -6.18; Si -1.34 -1.64 6.20; Si -1.34 -1.64 -6.20; Si 2.15 0.81 6.20; Si 2.15 0.81 -6.20; Si -3.40 0.79 6.21; Si -3.40 0.79 -6.21; Si -1.34 3.24 6.20; Si -1.34 3.24 -6.20; Ti 1.44 3.25 6.18; Ti 1.44 3.25 -6.18; Ti -0.63 -4.08 6.18; Ti -0.63 -4.08 -6.18; Si 6.27 -0.38 4.13; Si 6.27 -0.38 -4.13; Si -4.01 -1.65 6.21; Si -4.01 -1.65 -6.21; Si 4.21 -1.65 6.21; Si 4.21 -1.65 -6.21; Si 4.82 0.79 -6.21; Si 4.82 0.79 6.21; Si 0.10 -0.46 8.27; Si 0.10 -0.46 -8.27; Si 0.71 1.98 8.27; Si 0.71 1.98 -8.27; Si -7.53 -0.35 4.10; Si -7.53 -0.35 -4.10; Si -6.08 0.80 6.20; Si -6.08 0.81 -6.20; Si -1.96 1.96 -8.27; Si -1.96 1.96 8.27; Ti -2.68 -0.48 8.30; Ti -2.68 -0.48 -8.30; Si 2.77 -0.48 -8.27; Si 2.77 -0.48 8.27; Si 0.71 -2.91 8.27; Si 0.71 -2.91 -8.27; Si -1.96 -2.92 8.28; Si -1.96 -2.92 -8.28; Ti 3.49 1.96 8.30; Ti 3.49 1.96 -8.30; Si 0.10 4.42 8.27; Si 0.10 4.42 -8.27; Ti -4.74 1.96 8.30; Ti -4.74 1.96 -8.30; Si -5.46 -0.48 8.27; Si -5.46 -0.48 -8.27; Ti 5.55 -0.48 8.30; Ti 5.55 -0.48 -8.30; Si -1.35 0.70 -10.34; Si -1.35 0.70 10.34; Ti 1.43 0.70 10.34; Ti 1.43 0.70 -10.34; Ti -0.62 -1.75 10.34; Ti -0.62 -1.75 -10.34; Si 2.16 -1.74 -10.34; Si 2.16 -1.74 10.34; Ti -0.62 3.14 10.34; Ti -0.62 3.14 -10.34; Si 2.16 3.14 10.34; Si 2.16 3.14 -10.34; Si -3.41 -1.77 -10.38; Si -3.41 -1.77 10.38; Si -4.01 0.67 -10.38; Si -4.01 0.67 10.38; Si 4.22 0.67 -10.38; Si 4.22 0.67 10.38; Si 4.82 -1.77 -10.38; Si 4.82 -1.77 10.38; Ti -6.80 0.70 10.34; Ti -6.80 0.70 -10.34; Si 0.70 -0.58 12.40; Si 0.70 -0.58 -12.40; Si 6.88 0.70 -10.34; Si 6.88 0.70 10.34; Si 0.11 1.86 12.40; Si 0.11 1.86 -12.40; Si -1.94 -0.59 -12.43; Si -1.94 -0.59 12.43; Si 0.11 -3.02 12.40; Si 0.11 -3.02 -12.40; Si 2.75 1.85 -12.43; Si 2.75 1.85 12.43; Ti -2.69 1.85 12.49; Ti -2.69 1.85 -12.49; Ti 3.50 -0.59 -12.49; Ti 3.50 -0.59 12.49; Si 2.75 -3.03 -12.43; Si 2.75 -3.03 12.43; Ti -2.69 -3.03 12.49; Ti -2.69 -3.03 -12.49; Si 0.70 4.31 12.40; Si 0.70 4.31 -12.40; Ti -4.73 -0.59 12.49; Ti -4.73 -0.59 -12.49; Si 6.29 -0.59 -12.43; Si 6.29 -0.59 12.43; Ti -0.60 0.58 14.47; Si 2.05 0.58 14.47; Si -1.24 -1.86 14.47; Ti 1.42 -1.86 14.47; Si -1.24 3.03 14.47; Si -3.31 0.38 14.47; Ti 1.42 3.03 14.47; Ti -0.60 -4.30 14.47; Si -4.11 -2.07 14.47; Si 4.12 -2.07 14.47; Si 4.92 0.38 14.47; Si -6.18 0.58 14.47"}, "run_times": ["relaxations with the learned potential PET-MAD, which propose the guest's sites, 3 runs (96 to 168 atoms): 78 to 557 s each on 16 vCPUs (AMD EPYC, Intel Xeon).", "r²SCAN relaxation, 9 runs (96 to 168 atoms): 70 to 601 s each on 8 vCPUs (AMD EPYC, Intel Xeon).", "r²SCAN single point, with a search for lower electronic states, in the DFT code, 2 runs (96 atoms): 284 to 501 s each on 8 vCPUs (AMD EPYC, Intel Xeon).", "PBEsol stresses of the perfect crystal, for its lattice, in the DFT code (6 atoms): 76 s on 16 vCPUs (AMD EPYC).", "PBEsol single point, with a search for lower electronic states, in the DFT code, 2 runs (96 atoms): 220 to 412 s each on 8 vCPUs (AMD EPYC, Intel Xeon).", "RPBE stresses of the perfect crystal, for its lattice, in the DFT code (6 atoms): 59 s on 16 vCPUs (AMD EPYC).", "RPBE single point, with a search for lower electronic states, in the DFT code, 2 runs (96 atoms): 164 to 167 s each on 8 vCPUs (AMD EPYC, Intel Xeon).", "r²SCAN single point, with a search for lower electronic states, in the DFT code, 2 runs (168 atoms): 30 to 74 s each on one H200.", "r²SCAN single point, with a search for lower electronic states, in the DFT code, 4 runs (168 atoms): 393 to 1,074 s each on 16 vCPUs (AMD EPYC, Intel Xeon).", "PBEsol single point, with a search for lower electronic states, in the DFT code (168 atoms): 229 s on 16 vCPUs (AMD EPYC).", "PBEsol single point, with a search for lower electronic states, in the DFT code, 2 runs (168 atoms): 18 to 33 s each on one H200.", "RPBE single point, with a search for lower electronic states, in the DFT code, 2 runs (168 atoms): 222 to 246 s each on 16 vCPUs (AMD EPYC).", "r²SCAN relaxation, in which at least one calculation stopped for want of memory, 7 runs: 180 to 1,158 s each on 8 vCPUs (AMD EPYC, Intel Xeon).", "r²SCAN relaxation (168 atoms): 1,142 s on 16 vCPUs (AMD EPYC).", "r²SCAN relaxation, 6 runs (168 atoms): 28 to 46 s each on one H100.", "r²SCAN single point, with a search for lower electronic states, in the DFT code (168 atoms): 84 s on one H100.", "PBEsol single point, with a search for lower electronic states, in the DFT code (168 atoms): 36 s on one H100.", "RPBE single point, with a search for lower electronic states, in the DFT code (168 atoms): 45 s on one H100.", "RPBE single point, with a search for lower electronic states, in the DFT code (168 atoms): 27 s on one H200."]}